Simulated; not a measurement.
{"formula": "Y2CoNi2", "space_group": "Immm", "property": "magnetic ground state among collinear orders", "method": {"name": "r²SCAN", "program": "dft", "known_error": "On metals of V to Ni other than oxides and halides in our tests, it told rightly whether a magnet has a net moment or is an antiferromagnet in 82 of 96, made strong magnets' net moments 14% too large on average, and gave moments to 13 of 22 that have no magnetic order. Its competing phases and elements may have used any of our builds. Put on one zero, their energies agreed within 0.13 meV per atom in nine of ten, but about one magnetic run in fifty ended in another state."}, "notes": ["The moments are spins alone, and a site's is that within a sphere whose radius is about 0.4 of its atom's shortest bond.", "r²SCAN puts the magnetic metals Cr, Fe and Co too low in energy beside many of their compounds, so one that has been made can seem unstable, most of all where that element is among its competing phases.", "Plain r²SCAN's moments in the antiferromagnetic metals that we tested were about right where the measured ones are large, but 1 to 2 μB too high where those are about 2 μB or less. Plain r²SCAN also gives moments, small or large, to many metals that have no magnetic order."], "caution": "Some of these results are doubtful; see the notes after them.", "values": {"magnetic_order": "antiferromagnetic", "kind_of_order_is_decided_in_this_method": true, "net_moment_μB_per_formula_unit": 0.0, "site_moments_μB": {"Y": [0.08, -0.08], "Co": [1.86, -1.86], "Ni": [0.38, -0.38]}, "list_of_orders": [{"order": "the ground state's order (spins opposed in none of the Co–Co pairs at 4.05 Å, none at 5.12 Å and all at 5.41 Å)", "energy_meV_per_magnetic_atom": -6.7}, {"order": "spins opposed in none of the Co–Co pairs at 4.05 Å, none at 5.12 Å and half at 5.41 Å", "energy_meV_per_magnetic_atom": -5.8}, {"order": "parallel spins", "energy_meV_per_magnetic_atom": 0}, {"order": "spins opposed in none of the Co–Co pairs at 4.05 Å, half at 5.12 Å and 3/4 at 5.41 Å", "energy_meV_per_magnetic_atom": 17.1}, {"order": "spins opposed in all of the Co–Co pairs at 4.05 Å, none at 5.12 Å and half at 5.41 Å", "energy_meV_per_magnetic_atom": 143}]}, "structure": {"cell": {"a": 4.103, "b": 5.092, "c": 8.523}, "sites": [["Y", "4i", 0, 0, 0.3072], ["Co", "2b", 0, 0.5, 0.5], ["Ni", "4g", 0, 0.2465, 0]], "relaxed_in": "r²SCAN", "starting_structure": "a calculated one from the Alexandria database"}, "ground_state": {"method": "r²SCAN", "program": "dft", "energy_above_hull_meV_per_atom": 46}, "notes_on_the_results": {"notes": ["By their coarse meshes of k-points, the list's energies can be several meV off.", "Spins are parallel out to 5.09 Å, and opposed in all of the Co–Co pairs at 5.37 Å and in none at 6.54 Å. The spins form alternating (001) layers, 4.3 Å apart.", "This is the lowest state found from nine collinear starts. The list's distances and energies, per Co, are from rougher runs with fewer k-points, on the structure relaxed from parallel spins. With the two compared states relaxed and with the full k-points, this state lies 13.3 meV per Co below parallel spins. The list leaves out further states, from +22 up."]}}